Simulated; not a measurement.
{"formula": "Cs2LiTbCl6", "space_group": "Fm-3m", "property": "relaxed structure and formation energy", "method": {"name": "r²SCAN+rVV10", "program": "our DFT code", "known_error": "On compounds with a large volume per atom in our tests, it missed measured formation enthalpies by 0.06 eV per atom and volumes by 1.7% on average. Its competing phases and elements may have used any of our builds. Put on one zero, their energies agreed within 0.13 meV per atom in nine of ten, but about one magnetic run in fifty ended in another state."}, "notes": ["A learned potential took the relaxation's first steps, and DFT finished it. No distortion of lower symmetry was looked for, except any that an order of spins or orbitals brings, so the crystal may be unstable against one.", "The hull is built from a list of measured and predicted phases of these elements, in the same method. Most of those were relaxed by a learned potential and then loosely by DFT, which in a few left the potential's cell as it was.", "The formation energy is relative to bcc Cs, bcc Li, hcp Tb (taken without spin, though weak 5d moments would lower that metal by about 20 meV per atom in r²SCAN with 4f frozen) and Cl₂ molecules.", "Our list of phases has no other structure of this formula, so none was compared.", "The relaxed crystal is itself among the listed phases, one from the Materials Project.", "Tb is calculated as trivalent, with its 4f electrons held in the core, so their moment and levels are left out. Its PAW file is pslibrary's, regenerated with an added f projector that was set by agreement with VASP.", "Holding 4f in the core leaves false steps in formation energy from one lanthanide to the next. The energy above the hull mostly cancels these steps. A frozen 4f shell overstates the lanthanides' contraction. In our r²SCAN tests against measured cells, insulators' volumes were typically 2% too large with Pr or Nd and 1 to 2% too small with Dy to Tm, against 0.5% too large with Y, La or Lu.", "The gap in r²SCAN+rVV10 is usually too narrow, but the 4f levels that are left out, above all Pr's and Tb's, can really lie inside a wide gap, and make the real one narrower still."], "structure": {"cell": {"a": 10.401}, "sites": [["Cs", "8c", 0.25, 0.25, 0.25], ["Li", "4a", 0, 0, 0], ["Tb", "4b", 0.5, 0.5, 0.5], ["Cl", "24e", 0.2468, 0, 0]], "relaxed_in": "r²SCAN+rVV10", "before_relaxation": {"source": "a calculated one from the Materials Project", "space_group": "Fm-3m", "cell": {"a": 10.646}, "sites": [["Cs", "8c", 0.25, 0.25, 0.25], ["Li", "4a", 0, 0, 0], ["Tb", "4b", 0.5, 0.5, 0.5], ["Cl", "24e", 0.2501, 0, 0]]}}, "values": {"formation_energy_eV_per_atom": -2.535, "energy_above_hull_meV_per_atom": 0, "band_gap_eV": 5.48, "gap_is_direct": true, "least_direct_gap_eV": 5.48, "density_g_per_cm3": 3.8, "volume_Å3_per_atom": 28.13, "magnetic_order_without_4f_moments": "none", "dimensions_of_bonding": 3, "is_polar": false, "nearest_neighbours_Å": {"Li–Cl": 2.57, "Tb–Cl": 2.63, "Cs–Cl": 3.68}, "neighbours": {"Cs": "12 Cl at 3.68 Å [CsCl₁₂ cuboctahedron]", "Li": "6 Cl at 2.57 Å [LiCl₆ octahedron]", "Tb": "6 Cl at 2.63 Å [TbCl₆ octahedron]", "Cl": "1 Li at 2.57 Å, 1 Tb at 2.63 Å and 4 Cs at 3.68 Å"}, "lowest_mixture_of_other_formulas": [{"formula": "Cs2TbCl5", "space_group": "Pnma", "share_of_atoms": 0.8, "formation_energy_eV_per_atom": -2.603, "structure_is_by_analogy": true}, {"formula": "LiCl", "space_group": "Fm-3m", "share_of_atoms": 0.2, "formation_energy_eV_per_atom": -2.126, "structure_is_from": "the Materials Project"}], "energy_above_that_mixture_meV_per_atom": -27}, "notes_on_the_results": {"notes": ["Through its 6 Cl, Li shares corners with 6 Tb. Through its 6 Cl, Tb shares corners with 6 Li. That count leaves out Cs.", "No moments survive from a start with parallel spins.", "The band gap is direct, at Γ."]}, "run_times": {"relaxation_and_ground_state": ["The learned potential PET-OMat, first guess at the structure, which DFT may not use (10 atoms): 7 s on 4 vCPUs (AMD EPYC).", "Our DFT code, r²SCAN+rVV10 single point, 2 runs (10 atoms): 4 s (5×5×5 k-mesh) and 5 s (3×3×3 k-mesh, spin-polarised) on 4 vCPUs (AMD EPYC 9R45).", "Our DFT code, r²SCAN+rVV10 relaxation (10 atoms, 3×3×3 k-mesh, 5 steps): 21 s on 4 vCPUs (Intel Xeon Platinum 8259CL).", "Our DFT code, r²SCAN+rVV10 single point with band energies, 2 runs (10 atoms, 3×3×3 k-mesh): 3 s (bands at 2 k-points) and 5 s (bands at 20 k-points) on 4 vCPUs.", "Together these used 3.0 vCPU-minutes."]}}